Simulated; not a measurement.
{"formula": "Ni3S4", "space_group": "Ima2", "property": "relaxed structure and ground state", "method": {"name": "PBE+U (U = 6.2 eV on Ni)", "program": "dft", "in_general": "The crystal is relaxed with density functional theory in a plane-wave PAW code, using PBE+U, with spin. That is PBE, a GGA functional, with Dudarev's U of 2.4 eV on V, 2.8 eV on Cr, 3.9 eV on Mn, 3.5 eV on Fe, 3.32 eV on Co, 6.2 eV on Ni, 4.38 eV on Mo and 6.2 eV on W. DFT starts from a learned potential's guess (PET-MAD or PET-OMat) where that lies near the starting structure, and from the starting structure too where the guess goes far. A few collinear magnetic orders are tried wherever a moment survives, and the relaxation keeps the starting symmetry unless such an order, or an order of the orbitals, lowers it. All this is at 0 K, for perfectly ordered crystals, without zero-point energy, spin–orbit coupling or long-range dispersion forces. Each U acts on the metal's d orbitals, made orthogonal to its neighbours' orbitals. The values are those that Wang et al. use (2021, Sci. Rep. 11, 15496), but we refitted V's, Cr's and Fe's to measured enthalpies, since theirs act on other orbitals and are too strong on these. With a U the d electrons can settle in several states. So where a magnetic ion's electrons have a choice of orbitals, or a magnet has little or no gap, the DFT code searches for the lowest state within the cell. Where its orbitals have less symmetry than the crystal, the atoms are free to follow.", "caveats": ["The U was chosen for oxides and halides, and favours moments. In our tests of r²SCAN+U the alloy FeAl, which has no magnetic order, got 2.7 μB on Fe."]}, "notes": ["The U was chosen for oxides and halides, and favours moments. In our tests of r²SCAN+U the alloy FeAl, which has no magnetic order, got 2.7 μB on Fe."], "structure": {"cell": {"a": 6.872, "b": 9.835, "c": 6.964}, "sites": [["Ni", "4a", 0, 0, 0], ["Ni", "4b", 0.25, 0.1261, 0.495], ["Ni", "4b", 0.25, 0.7479, 0.254], ["S", "4b", 0.25, 0.5079, 0.2686], ["S", "4b", 0.25, 0.5125, 0.7311], ["S", "8c", 0.0201, 0.7388, 0.5045]], "relaxed_in": "PBE+U (U = 6.2 eV on Ni)", "starting_structure": "a measured one from the Crystallography Open Database", "before_relaxation": {"space_group": "Fd-3m", "origin_choice": 2, "cell": {"a": 9.457}, "sites": [["Ni", "8a", 0.125, 0.125, 0.125], ["Ni", "16d", 0.5, 0.5, 0.5], ["S", "32e", 0.26, 0.26, 0.26]]}}, "values": {"volume_Å3_per_atom": 16.81, "density_g_per_cm3": 4.29, "band_gap_eV": 0.0, "magnetic_order": "ferrimagnetic", "net_spin_moment_μB_per_formula_unit": 0.2, "largest_atomic_spin_moment_μB": 1.18}, "measured": ["Measured at an unlisted temperature, in space group Fd-3m: a = 9.457 Å (Arkiv for Mineralogi och Geologi 24, 1, 1947; COD 9009863). Cells that old were often given in kX units, and so may be 0.2% too short. The relaxed volume is 11.3% larger. The relaxed crystal is less symmetric than the measured one: its cell's shape differs by strains of up to 0.8%, and its atoms are displaced by up to 0.04 Å."], "notes_on_the_results": {"notes": ["Relaxed Ni₃S₄: space group Ima2, 14 atoms in the primitive cell, 16.81 Å³ per atom, 4.29 g/cm³", "The crystal began in space group Fd-3m with 14 atoms in the primitive cell, and lost some of that symmetry.", "Neighbours: Ni1 has 6 S (2 at 2.35 and 4 at 2.36 Å) [NiS₆ octahedron, angles 84 to 95°]. Ni2 has 4 S (2 at 2.28, 1 at 2.29 and 1 at 2.32 Å) [NiS₄ tetrahedron]. Ni3 has 6 S (2 at 2.35 and 4 at 2.36 Å) [NiS₆ octahedron, angles 84 to 96°]. S1 has 4 Ni (1 at 2.32 and 3 at 2.36 Å). S2 has 4 Ni (1 at 2.29 and 3 at 2.36 Å). S3 has 4 Ni (1 at 2.28, 2 at 2.35 and 1 at 2.36 Å). The shortest Ni–Ni distance is 3.44 Å.", "Formation energy: not given, since in PBE+U it is measured from an energy of Ni fitted to oxides and halides, which may not hold here. In our tests in r²SCAN+U such fitted energies put FeS₂, MoS₂, VN, WC and NiAl 0.3 to 0.6 eV per atom above their measured enthalpies.", "Energy above competing phases: not given, for the same reason.", "Magnetism: ferrimagnetic, with a net moment of 0.20 μB per formula unit (μ₀M = 0.020 T). Spins are parallel out to 3.50 Å, and opposed in all of the Ni2–Ni3 pairs at 4.02 Å and in all of the Ni1–Ni2 pairs at 4.05 Å. The moments within atomic spheres, whose radii are about 0.4 of each atom's shortest bond and so grow with it, are Ni2 −1.15, Ni1 1.16, Ni3 1.18, S3 −0.17, S1 −0.13, S2 −0.17 μB.", "This is the lowest state found from 23 collinear starts. On the structure relaxed from parallel spins, rougher runs with fewer k-points give the states these energies in meV per Ni, by the share of pairs that are opposed: this order (none of Ni1–Ni3 at 3.44 Å, none of Ni1–Ni1 at 3.44 Å and all of Ni2–Ni3 at 4.02 Å), 0; none of Ni1–Ni3 at 3.44 Å, none of Ni1–Ni1 at 3.44 Å and half of Ni2–Ni3 at 4.02 Å, +12.2; half of Ni1–Ni3 at 3.44 Å, all of Ni1–Ni1 at 3.44 Å and all of Ni2–Ni3 at 4.02 Å, +29; all of Ni1–Ni3 at 3.44 Å, none of Ni1–Ni1 at 3.44 Å and all of Ni2–Ni3 at 4.02 Å, +44. Some spins of a parallel start turned over by themselves, so there is no relaxed parallel state to compare with. The list leaves out further states, from +33 up.", "Occupations of the d shells' natural orbitals, out of 1 for each spin, with U = 6.2 eV on Ni: Ni2, majority 0.99 × 3, 0.98 × 2 and minority 0.97 × 2, 0.88, 0.82, 0.09; Ni1, majority 0.99 × 3, 0.94 × 2 and minority 0.99 × 3, 0.37, 0.36; Ni3, majority 0.99 × 3, 0.94, 0.93 and minority 0.99 × 3, 0.36, 0.35.", "These electrons may settle in several states, and this is the lowest that a search found in this cell. Their orbitals have less symmetry than the starting structure, and the atoms were free to follow. A run that starts from free atoms' orbitals, with high parallel spins, ends instead in another metallic state. That lies 21 meV per atom above the lowest state that a search of the orbitals finds, with both on a starting guess that a learned potential had relaxed and DFT hadn't.", "Band gap (PBE+U): none, so it is a metal. The density of states at the Fermi level, averaged over about 0.1 eV, is 0.47 per eV per atom. Its spin polarisation is 62%, in favour of the majority spin."], "on_the_method": {"caveats": ["Formation energy: not given, since in PBE+U it is measured from an energy of Ni fitted to oxides and halides, which may not hold here. In our tests in r²SCAN+U such fitted energies put FeS₂, MoS₂, VN, WC and NiAl 0.3 to 0.6 eV per atom above their measured enthalpies."]}}, "run_times": {"this_calculation": ["PBE+U single point, 7 runs (14 atoms, spin-polarised): from 10 s to 2.9 min (both of those: 4×4×4 k-mesh) on 4 vCPUs (AMD EPYC), summing to 7.7 min.", "PBE+U search for the lowest filling of the orbitals, 4 runs (14 atoms, spin-polarised, light settings): from 14 s (16 k-points) to 3.9 min (2×2×2 k-mesh) on 4 vCPUs (AMD EPYC), summing to 6.8 min.", "PBE+U single point, 29 runs (14 atoms): from 8 s (5×5×5 k-mesh, light settings) to 54 s (48 k-points, spin-polarised) on 4 vCPUs (AMD EPYC), summing to 12 min.", "PBE+U single point, 10 runs (spin-polarised, light settings): from 16 s to 27 s (both of those: 28 atoms, 72 k-points) on 16 vCPUs (AMD EPYC), summing to 3.4 min.", "PBE+U relaxation, 4 runs (14 atoms, spin-polarised): from 31 s (192 k-points, 6 steps) to 37 s (6×6×6 k-mesh, 6 steps) on 16 vCPUs (AMD EPYC), summing to 2.2 min.", "PBE+U single point with band energies (14 atoms, 7×7×7 k-mesh, bands at 176 k-points, spin-polarised): 40 s on 16 vCPUs (AMD EPYC).", "Together these used 3.5 vCPU-hours."]}}